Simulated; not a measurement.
{"formula": "BaAgF6", "space_group": "P-1", "property": "vacancy", "of": {"defect": "F vacancy", "site": ["F", "2i", 0.2308, 0.3328, 0.9407], "charge": 0}, "method": {"name": "r²SCAN supercell, relaxed in a fixed cell", "program": "dft", "known_error": "In 25 pure metals the vacancy's energy was 0.3 eV from the measured one on average and up to 1.1 eV off, and five vacancies other than O's in compounds with a gap were 0.2 to 1.1 eV too low; no alloy or metallic compound was checked, and of magnetic compounds only two oxides, whose O vacancies were 0.3 and 0.9 eV too high."}, "notes": ["It is in an antiferromagnetic supercell of 64 atoms that repeats every 10.0 Å.", "In the compound the chemical potential of F is at most its element's, and wherever it is lower, the vacancy costs less by as much.", "Only the neutral defect was calculated, though in a crystal with a gap a charged one may cost less.", "An element's sites are numbered in the order in which the structure lists them.", "The remaining notes are on the crystal's structure and ground state.", "r²SCAN can choose the wrong magnetic order, or give one to a crystal that really has none."], "caution": "The crystal's structure or ground state is in some doubt; see the notes after the results.", "structure": {"cell": {"a": 4.714, "b": 4.982, "c": 5.074, "alpha": 96.58, "beta": 98.62, "gamma": 98.28}, "sites": [["Ag", "1a", 0, 0, 0], ["Ba", "1h", 0.5, 0.5, 0.5], ["F", "2i", 0.067, 0.7573, 0.6559], ["F", "2i", 0.2308, 0.3328, 0.9407], ["F", "2i", 0.3413, 0.9388, 0.2304]], "relaxed_in": "r²SCAN", "starting_structure": "a calculated one from the Open Quantum Materials Database"}, "values": {"formation_energy_with_its_atom_put_in_its_element_eV": 0.96, "the_same_with_no_atom_moved_eV": 1.97, "element_as": "F₂ molecules", "change_of_net_moment_muB": 1.0}, "ground_state": {"method": "r²SCAN", "program": "dft", "energy_above_hull_meV_per_atom": 0, "magnetic_order": "antiferromagnetic"}, "notes_on_the_results": {"notes": ["Of the sites that DFT relaxed, the cheapest is F2.", "Relaxing moves the nearest atom, Ag, by 0.05 Å inwards.", "The crystal's gap in r²SCAN is 0.72 eV, and the vacancy leaves no level deep in it, and no free electrons or holes. Its filled levels lie up to about 0.2 eV above the valence band, so any electrons that it frees lie there or lower.", "A learned potential (PET-OMat) gave DFT its first guesses, and found no other low minimum by pushing the atoms around this vacancy. From the undistorted crystal, DFT reached the same energy. Also relaxed: F1, 0.02 eV higher (its largest move is F's 0.29 Å and its highest filled level lies about 0.2 eV above the valence band); F3, 0.02 eV higher (its largest move is F's 0.39 Å).", "The remaining notes are on the crystal's structure and ground state.", "Without a U, the gap in r²SCAN of a compound with moments on an open d shell can be several times too narrow."]}, "run_times": {"this_property": ["The learned potential PET-OMat, relaxations of a supercell with a vacancy (63 atoms, 3 defect positions): 46 s on 16 vCPUs (Intel Xeon).", "r²SCAN relaxation in a fixed cell, 6 runs (12 k-points, spin-polarised): from 71 s (63 atoms, 6 steps) to 1.9 min (63 atoms, 7 steps) on 16 vCPUs, summing to 9.4 min.", "r²SCAN single point, 8 runs (spin-polarised): from 19 s (16 atoms, 192 k-points) to 2.6 min (63 atoms, 48 k-points) on 16 vCPUs, summing to 12 min.", "Together these used 5.9 vCPU-hours.", "Its runs, timed or not, include those on the perfect crystal, but not any shared ones behind its element's energy."]}}